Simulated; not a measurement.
{"formula": "Ni4Al11", "space_group": "P-1", "property": "relaxed structure and formation energy", "method": {"name": "r²SCAN", "program": "dft", "known_error": "On alloys and other crystals with few anions or none in our tests, it missed measured formation enthalpies by 0.05 eV per atom and volumes by 1.5% on average. Its competing phases and elements may have used any of our builds. Put on one zero, their energies agreed within 0.13 meV per atom in nine of ten, but about one magnetic run in fifty ended in another state."}, "notes": ["A learned potential took the relaxation's first steps, and DFT finished it. No distortion of lower symmetry was looked for, except any that an order of spins or orbitals brings, so the crystal may be unstable against one.", "The hull is built from a list of measured and predicted phases of these elements, in the same method. Most of those were relaxed by a learned potential and then loosely by DFT, which in a few left the potential's cell as it was.", "In our tests the cohesive energies of 22 transition metals missed by 0.4 eV per atom on average, and a compound carries its elements' errors in proportion.", "The states at the Fermi level are averaged over about 0.1 eV.", "A label such as Ni1 counts that element's sites, in the structure's order.", "The formation energy is relative to ferromagnetic fcc Ni and fcc Al.", "Our list of phases has no other structure of this formula, so none was compared."], "values": {"formation_energy_eV_per_atom": -0.355, "energy_above_hull_meV_per_atom": 83, "cohesive_energy_eV_per_atom": 4.23, "band_gap_eV": 0.0, "states_at_fermi_level_per_eV_per_atom": 0.3, "unenhanced_sommerfeld_coefficient_mJ_per_K2_per_mol_of_atoms": 0.72, "density_g_per_cm3": 4.27, "volume_Å3_per_atom": 13.79, "magnetic_order": "none", "dimensions_of_bonding": 3, "is_polar": false, "nearest_neighbours_Å": {"Ni–Al": 2.32}, "neighbours": {"Ni1": "9 Al at 2.32 to 2.92 Å and 2 Ni at 2.76 and 2.90 Å", "Ni2": "10 Al at 2.36 to 2.88 Å and 1 Ni at 2.76 Å", "Al1 and Al3": "2 Ni at 2.32 to 2.38 Å and 10 Al at 2.55 to 2.98 Å [distorted icosahedron]", "Al2": "4 Ni (1 at 2.42, 2 at 2.57 and 1 at 2.77 Å) and 11 Al at 2.69 to 3.27 Å", "Al4": "4 Ni at 2.46 to 2.92 Å and 12 Al at 2.71 to 3.33 Å", "Al5": "4 Ni at 2.47 to 2.55 Å and 9 Al at 2.55 to 3.18 Å", "Al6": "4 Ni at 2.50 to 2.88 Å and 11 Al at 2.77 to 3.27 Å"}, "lowest_mixture_of_other_formulas": [{"formula": "NiAl3", "space_group": "Pnma", "share_of_atoms": 0.889, "formation_energy_eV_per_atom": -0.412, "structure_is_from": "the Materials Project"}, {"formula": "Ni2Al3", "space_group": "P-3m1", "share_of_atoms": 0.111, "formation_energy_eV_per_atom": -0.64, "structure_is_from": "the Materials Project"}], "energy_above_that_mixture_meV_per_atom": 83}, "structure": {"cell": {"a": 4.799, "b": 4.903, "c": 9.277, "alpha": 84.73, "beta": 75.23, "gamma": 78.88}, "sites": [["Ni", "2i", 0.1923, 0.599, 0.366], ["Ni", "2i", 0.3841, 0.6906, 0.8539], ["Al", "1a", 0, 0, 0], ["Al", "2i", 0.1164, 0.4475, 0.1223], ["Al", "2i", 0.1279, 0.0405, 0.7158], ["Al", "2i", 0.2796, 0.0907, 0.4132], ["Al", "2i", 0.2925, 0.5327, 0.6178], ["Al", "2i", 0.4735, 0.8276, 0.1323]], "relaxed_in": "r²SCAN", "before_relaxation": {"source": "a guess, made by putting other elements into another crystal's structure, and relaxing or resizing it with learned potentials", "space_group": "P-1", "cell": {"a": 4.783, "b": 4.92, "c": 9.245, "alpha": 85.78, "beta": 75.23, "gamma": 78.71}, "sites": [["Ni", "2i", 0.1902, 0.6027, 0.3659], ["Ni", "2i", 0.3858, 0.6881, 0.8534], ["Al", "1a", 0, 0, 0], ["Al", "2i", 0.1149, 0.4525, 0.122], ["Al", "2i", 0.1299, 0.0377, 0.7165], ["Al", "2i", 0.2751, 0.0964, 0.4154], ["Al", "2i", 0.2937, 0.5269, 0.6181], ["Al", "2i", 0.4702, 0.829, 0.1325]]}}, "notes_on_the_results": {"notes": ["The relaxed crystal is itself among the listed phases, one built by analogy with a form of Mn₄Al₁₁.", "No lower state came from starting with parallel or opposed spins."]}, "run_times": {"relaxation_and_ground_state": ["The learned potential PET-OMat, first guess at the structure, which DFT may not use (15 atoms): 12 s on 4 vCPUs (AMD EPYC).", "r²SCAN single point (15 atoms, 48 k-points, spin-polarised): 17 s on 4 vCPUs (AMD EPYC).", "r²SCAN single point, 11 runs: from 7 s (15 atoms, 168 k-points, light settings) to 35 s (30 atoms, 96 k-points, spin-polarised, light settings) on 16 vCPUs, summing to 2.8 min.", "r²SCAN relaxation, 2 runs (15 atoms): 22 s (192 k-points, 6 steps) and 27 s (480 k-points, 5 steps) on 16 vCPUs.", "r²SCAN single point with band energies (15 atoms, 240 k-points, bands at 594 k-points): 18 s on 16 vCPUs (AMD EPYC).", "Together these used 65 vCPU-minutes."]}}